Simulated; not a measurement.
{"formula": "La4Rh3", "space_group": "I-43d", "property": "optical response and colour of a metal", "method": {"name": "r²SCAN", "program": "dft", "known_error": "In our tests on 21 metals, its reflectance near 633 nm missed the measured one by 4 percentage points in the median, but by 19 to 28 in copper, TiN and AuAl₂, and in an earlier test by 38 in VN."}, "notes": ["The spectrum is that of independent particles, without local fields or spin–orbit coupling. The free electrons' damping isn't calculated, but taken as 0.1 eV. The transitions between bands are smeared by 0.1 eV, and their lifetimes, which would smooth peaks and dips, are left out.", "A reflectance is a flat surface's at normal incidence, and the colour is that of its mirror reflection in daylight. They and ε are means over polarisations. The film is free-standing and has that mean ε, and the sunlight is AM1.5G. The sphere is far smaller than the wavelength, and a value for a range is a mean over photon energy. The dip is the lowest clear local minimum from 390 to 750 nm, and its place is only rough.", "r²SCAN misplaces the f levels of La, so the transitions from or to them are unreliable.", "The lowest plasmon is taken as the first energy at which ε₁ rises through zero with an ε₂ under 2, or under 5 if that zero is sharp. The strongest peak of energy loss can lie far higher. Over 8 eV ε₁ often grazes zero, so the plasmon can be many eV wide, and another zero could have counted. Its energy hasn't been tested against measurement."], "values": {"unscreened_plasma_energy_of_free_electrons_eV": 2.38, "lowest_plasmon_eV": 10.64, "interband_onset_eV": null, "reflectance_percent": {"450 nm": 53, "550 nm": 54, "633 nm": 56, "650 nm": 57}, "permittivity_at_633_nm": {"ε1": 1.1, "ε2": 24}, "dip_in_reflectance": {"wavelength_nm": 410, "reflectance_percent": 51}, "interband_ε2": {"0.5 eV": 66, "0.75 eV": 39, "1 eV": 35, "1.25 eV": 31, "1.5 eV": 26, "2 eV": 23, "3 eV": 17, "5 eV": 7.5}, "colour_CIELAB": {"L*": 79, "a*": -1, "b*": 1, "C*": 1}, "sunlight_absorbed_by_an_opaque_piece_percent": 43, "daylight_through_a_10_nm_film_percent": 20, "absorption_of_a_small_sphere_in_water_um2_per_um3": {"400 to 700 nm": 13, "700 to 1350 nm": 4.3}, "mean_interband_ε2_from_800_to_2500_nm": 36}, "structure": {"cell": {"a": 8.989}, "sites": [["La", "16c", 0.0535, 0.0535, 0.0535], ["Rh", "12a", 0.375, 0, 0.25]], "relaxed_in": "r²SCAN", "starting_structure": "a measured one from the Crystallography Open Database"}, "ground_state": {"method": "r²SCAN", "program": "dft", "energy_above_hull_meV_per_atom": 0, "magnetic_order": "none"}, "notes_on_the_results": {"notes": ["The mean ε₁ first rises through zero at 0.26 eV, but with an ε₂ of 86 that is too damped to count as a plasmon. The lowest zero that is sharp, or has little loss, is the plasmon at 10.64 eV.", "The mean ε₂ of the transitions between bands is already over 1 at 0.3 eV, the lowest energy that is looked at, so no onset is given. A clear window, in which it stays under 1 just above the plasmon, is looked for only where the plasmon lies under 5 eV.", "The absorption of a small sphere of it in water has no strong, clear peak between 0.5 and 5 eV, but rises to 70 μm² per μm³ by 5 eV. The sphere's plasmon needs ε₁ near −3.5 and a small ε₂."]}, "run_times": {"this_property": ["r²SCAN single point with independent-particle optics (14 atoms, 6×6×6 k-mesh, 226 empty bands): 49 min on 4 vCPUs (AMD EPYC)."]}}